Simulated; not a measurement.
{"formula": "ScZr3Zn6", "space_group": "P2_1/m", "property": "plasma frequency and Fermi velocity", "method": {"name": "r²SCAN", "program": "The DFT code and BoltzTraP2 26.3.1", "known_error": "In our tests on 28 metals, its plasma frequencies missed the measured ones by 13% in the median and were mostly too high, most of all in the magnets Fe and FeSn, at 1.7 and 2.6 times the measured."}, "notes": ["BoltzTraP2 interpolated the bands from 3321 irreducible k-points. The sums over the Fermi surface are at 300 K, without spin–orbit coupling. The plasma frequency is Drude's, unscreened. All electrons are taken to have one mean free path λ, which isn't calculated. Correlations that make electrons heavier are left out."], "values": {"plasma_frequency_eV": 2.0, "rms_fermi_velocity_1e5_m_per_s": 2.22, "resistivity_times_mean_free_path_1e-16_ohm_m2": 30.4, "lowest_plasma_frequency_eV": 1.77, "highest_plasma_frequency_eV": 2.3, "resistivity_times_mean_free_path_along_best_axis_1e-16_ohm_m2": 23.7, "resistivity_times_mean_free_path_along_worst_axis_1e-16_ohm_m2": 38.2}, "structure": {"cell": {"a": 8.255, "b": 4.502, "c": 9.711, "beta": 104.68}, "sites": [["Sc", "2e", 0.0559, 0.25, 0.3913], ["Zr", "2e", 0.2351, 0.25, 0.9951], ["Zr", "2e", 0.469, 0.25, 0.6043], ["Zr", "2e", 0.6462, 0.25, 0.2054], ["Zn", "2e", 0.1424, 0.25, 0.6903], ["Zn", "2e", 0.3342, 0.25, 0.2899], ["Zn", "2e", 0.5559, 0.25, 0.9054], ["Zn", "2e", 0.7664, 0.25, 0.5075], ["Zn", "2e", 0.8566, 0.25, 0.8068], ["Zn", "2e", 0.9514, 0.25, 0.1033]], "relaxed_in": "r²SCAN", "starting_structure": "a calculated one from the Alexandria database"}, "ground_state": {"method": "r²SCAN", "program": "dft", "energy_above_hull_meV_per_atom": 85, "magnetic_order": "none"}, "notes_on_the_results": {"notes": ["The plasma frequency is 2.30 eV along b, 1.87 at 4° from the normal to the ab plane and 1.77 at 4° from a, with a root mean square of 2.00. On their own k-mesh, these sums have 0.54 states per eV and atom at the Fermi level.", "The resistivity times λ is 23.7 × 10⁻¹⁶ Ω m² along b, 33.1 at 8° from the normal to the ab plane and 38.2 at 8° from a, with a harmonic mean of 30.4."]}, "run_times": {"this_property": ["r²SCAN single point with band energies, 11 runs (20 atoms, 140 k-points): from 34 s (bands at 64 k-points) to 2.1 min (bands at 1,224 k-points) on 16 vCPUs, summing to 13 min.", "BoltzTraP2, band interpolation and Boltzmann transport, 4 runs (20 atoms, 8 bands): from 3 s (64 irreducible k-points) to 9 s (1,224 irreducible k-points) on 4 vCPUs (AMD EPYC), summing to 19 s.", "BoltzTraP2, band interpolation and Boltzmann transport (20 atoms, 8 bands, 3,321 irreducible k-points): 22 s on 32 vCPUs (AMD EPYC).", "Together these used 3.8 vCPU-hours."]}}